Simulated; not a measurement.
{"formula": "SrRhNpO6", "space_group": "P-31c", "property": "spin–orbit splittings at the band edges", "method": {"name": "r²SCAN with spin–orbit coupling", "program": "dft", "known_error": "In our tests on 11 semiconductors with no atom heavier than tellurium, r²SCAN's split-off energies were typically 5% under the measured ones (in Carrier and Wei, arXiv:cond-mat/0403409), while its gaps are usually too narrow, and its spin splittings have had only one test against measurement (Sakano et al., arXiv:1205.3005)."}, "notes": ["The bands, and so the gap, were made self-consistent with spin–orbit coupling, with no atom moved.", "The crystal has an inversion, which with time reversal keeps every level twofold, so no band's spins are split.", "Coordinates of k are in the reciprocal axes of the conventional cell.", "The remaining notes are on the crystal's structure and ground state.", "The ground state's two gaps alone don't show whether spin–orbit coupling has inverted the bands.", "Where empty 5f levels set the gap, that in r²SCAN can be far narrower than a hybrid functional's, and we haven't tested it against measurement.", "With spin–orbit coupling a gap in r²SCAN is usually too narrow, unless the bands are inverted, so it needn't be nearer the real one than the gap without."], "structure": {"cell": {"a": 5.224, "c": 11.218}, "sites": [["Sr", "2b", 0, 0, 0], ["Rh", "2c", "1/3", "2/3", 0.25], ["Np", "2d", "2/3", "1/3", 0.25], ["O", "12i", -0.0014, 0.3573, 0.6486]], "relaxed_in": "r²SCAN", "starting_structure": "a calculated one from the Alexandria database"}, "values": {"r²SCAN_gap_without_the_coupling_eV": 0.3, "r²SCAN_gap_with_the_coupling_eV": 0.18, "valence_top_at": "Γ", "conduction_bottom_at": "near k = (0.06, 0.06, 0)", "valence_spin_splitting_meV": 0, "valence_spin_splitting_coefficient_α_eV_Å": 0, "conduction_spin_splitting_meV": 0, "conduction_spin_splitting_coefficient_α_eV_Å": 0}, "ground_state": {"method": "r²SCAN", "program": "dft", "energy_above_hull_meV_per_atom": 116, "magnetic_order": "none"}, "notes_on_the_results": {"notes": ["Without the coupling, neither edge is a threefold level that lies clear of the other bands, so no split-off energy is given."]}, "run_times": {"this_property": ["r²SCAN+SOC single point with band energies (18 atoms, 75 k-points, with a search for the band edges over many further k-points): 1.9 min on 16 vCPUs (AMD EPYC)."]}}